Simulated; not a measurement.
{"formula": "CdZnSe2", "space_group": "R3m", "property": "point defect", "of": {"defect": "Nd on Cd's site"}, "method": {"name": "r²SCAN+rVV10 supercell at one k-point, searched from several starting structures in PBEsol, corrected for its size, and set against HSE06's band edges, with the 4f electrons of Nd held in the core, as many as Nd³⁺ has", "program": "VASP 6.6.1, with our DFT code for the band edges and the permittivity, and pydefect 0.10.1 for the correction", "known_error": "This sort of defect wasn't checked systematically, but donors' levels deeper than 0.1 eV were 0.4 eV from measured ones on average, and anion vacancies' 0.6 eV; any level at which the 4f shell of Nd gains or loses an electron is missing, and so is any charge that needs one; formation energies were 0.5 eV off for Schottky and Frenkel pairs, nearly all in halides, and a like calculation of neutral oxygen vacancies was 0.8 eV off."}, "notes": ["Charges from +1 to −1 were calculated, in a supercell of 48 atoms whose images lie 11.0 Å apart. There, at one mean-value k-point, away from Γ, VASP relaxed eleven defect structures with PBEsol, and then, with r²SCAN+rVV10, the best at each charge that the defect held. A relaxation stops, often at its first step in the second functional, once it is predicted to gain under 4 meV more in the first or 8 meV in the second, and that gain is counted. One that runs out of steps may have up to 50 meV left. The size correction (after Kumagai and Oba) uses a static permittivity of 9.6 to 10.0 by axis.", "Only the nearest neighbours are listed, so longer bonds may be left out.", "The remaining notes are on the crystal's structure and ground state.", "The gap in r²SCAN+rVV10 is typically 20 to 30% too narrow, by our tests."], "caution": "Some of these results are doubtful; see the notes after them.", "structure": {"cell": {"a": 4.135, "c": 20.51}, "sites": [["Cd", "3a", 0, 0, 0], ["Zn", "3a", 0, 0, 0.4974], ["Se", "3a", 0, 0, 0.1282], ["Se", "3a", 0, 0, 0.6161]], "relaxed_in": "r²SCAN+rVV10", "starting_structure": "a calculated one from the Materials Project"}, "values": {"host_band_gap_eV": 1.73, "stable_charges": [1, 0], "transition_levels": [{"charges": "+1/0", "above_valence_band_eV": 1.71, "below_conduction_band_eV": 0.02, "kind": "shallow donor"}], "formation_energy_with_fermi_level_at_valence_band_top_eV": {"+1": 0.23, "0": 1.94}, "formation_energy_with_fermi_level_in_mid_gap_eV": 1.09, "growth_for_these_energies": {"favours_the_defect": "most", "chemical_potentials_from_elements_at_0_K_eV": {"Nd": -3.39, "Cd": 0.0}, "in_equilibrium_with": ["the phases into which the crystal would decompose, in its place", "elemental Cd", "solid CdSe from the Materials Project", "solid Nd₂Se₃ (structure by analogy)"]}}, "ground_state": {"method": "r²SCAN+rVV10", "program": "our DFT code", "energy_above_hull_meV_per_atom": 27, "magnetic_order": "none"}, "notes_on_the_results": {"notes": ["Aligned by the mean electrostatic potential, HSE06's valence-band top lies 0.29 eV below r²SCAN+rVV10's, and its conduction-band bottom 0.27 eV above r²SCAN+rVV10's, whose gap is 1.17 eV with the supercell's settings. Unless it is said below, a deep level stays put while those edges move, so its depth changes by that edge's shift.", "The level (+1/0) is shallow: no deeper state of its electron was found by a search that began in PBEsol, and a hydrogen-like model with a calculated band mass of 0.12 free-electron masses binds it by roughly 0.017 eV.", "At a charge of +1, it has 4 Se at 2.76 to 2.81 Å, where Cd had 4 Se at 2.60 to 2.63 Å.", "These energies put the crystal 27 meV per atom above its competing phases of other formulas, which is within the functional's error, so it is taken as level with them, which narrows the chemical potentials' range or fixes them.", "The 4f electrons of Nd are held in the core, so any band edge, level or trapping that they would bring is left out. At a charge of −1 the extra electrons spread widely from each of the search's usual starting structures that settled in PBEsol, whose conduction band lies too low. So four distorted starting structures were relaxed again at a k-point where that band lies 0.69 eV higher. The lowest structure that kept those electrons localised was relaxed in r²SCAN+rVV10 at the usual k-point, and kept them there too.", "With the Fermi level at the valence-band top, the formation energy is 4.74 eV at a charge of −1. By these runs that charge is never stable, and in a larger cell the defect may not keep it.", "The remaining notes are on the crystal's structure and ground state.", "Another structure of this formula, one built by analogy in space group I-42d, lies 23 meV per atom below the crystal."]}, "run_times": {"this_property": ["Our DFT code, r²SCAN single point, 2 runs (4 atoms): 5 s (108 k-points) and 7 s (392 k-points) on 4 vCPUs (AMD EPYC).", "Our DFT code, r²SCAN single point with band energies, 2 runs (4 atoms, 108 k-points): 4 s (bands at 3 k-points) and 7 s (bands at 68 k-points) on 4 vCPUs (AMD EPYC).", "Our DFT code, HSE06 single point (4 atoms, 196 k-points): 29 s on 16 vCPUs (Intel Xeon).", "Our DFT code, r²SCAN single point with band energies (4 atoms, 196 k-points, bands at 4 k-points): 8 s on 4 vCPUs (Intel Xeon).", "Our DFT code, r²SCAN DFPT Γ-point phonons, permittivity and Born charges with their ground state (4 atoms, 256 k-points, 864-point k-mesh for the density and further k-points of its own for the field's response): 17 s on 16 vCPUs (AMD EPYC).", "pydefect, finite-size charge corrections, 11 runs: 2 to 4 s each on 4 vCPUs (AMD EPYC), summing to 28 s.", "Its runs, timed or not, include those on the perfect crystal, and any on an element, but not those behind its hull of competing phases."]}}